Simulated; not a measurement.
{"material": "amorphous HfO₂ on monolayer WSe₂", "family": "amorphous insulators on monolayer channels", "design": {"channel": "WSe2", "host": "Hf", "guest": "Hf", "share": 0.4, "nitrogen": 0}, "what": "one periodic stack of amorphous HfO₂ and monolayer WSe₂, with two interfaces", "formula": "Hf39W12H8O82Se24", "method": "A stack is periodic, with one perfect trigonal prismatic sheet of 12 formula units between the two faces of a film of the insulator. The film was melted and quenched alone by the learned potential PET-MAD, with every mass set to 25 u, and four hydrogens on each face, which extra anions balance (two H₂O in an oxide). Restraints kept it within 21 Å, the anions apart, and each hydrogen on an anion near its face. That potential, with D3's dispersion, laid the sheet on the film and set the stack's height. Then r²SCAN+rVV10 relaxed its atoms for up to about eight steps at Γ, and r²SCAN at one other k-point lined up the sheet and the film's middle by the potentials at their atoms. The insulator's edges are medians over 6 cells of the glass alone, which PET-MAD quenched and r²SCAN relaxed. They are from PBE0 with 1/ε∞ of exact exchange, in one snapshot of PET-MAD's zero-point and 300 K vibrations. The sheet is cut from the 2H crystal, as r²SCAN+rVV10 relaxes that. Its edges are the free sheet's in HSE06, each moved as spin–orbit coupling moves r²SCAN's. The code is our DFT code, but for the crystal, the spin–orbit shifts and the glass's ε∞, which are VASP's.", "check_against_measurements": {"summary": "This method failed its check, against 20 barriers for holes by photoemission on MoS₂ and WS₂ of one or more layers. A change of insulator was 1.31 eV off (root mean square), where 0.5 was allowed and predicting no change gives 1.28. The values were 1.0 eV off, and the worst, one each of TiO₂ and ZnO, 2.5 eV. Three changes of channel on silica were 0.95 eV off, against 0.57. Six conduction edges by internal photoemission were from 0.4 eV too low to 1.4 eV too high. These figures are from before hydrogen was tethered to the anions in the melt. The channel's gap, which the barrier for electrons subtracts, is unchecked, as are the density, the permittivity and the bonds.", "properties": {}}, "caveats": ["The barriers rest on the dipoles of the film's faces, which the potential and the assumed amount of hydrogen set, and the standard errors leave that out. The potential feels no long-range field, and nothing keeps a film unpolarised. So a stack's barriers are for the film's middle, between faces whose own can differ by 2 eV. An insulator that is grown on a sheet may meet it quite differently, and its screening of the sheet's gap isn't included.", "A stack has a gap if r²SCAN gives it over 0.3 eV at its one k-point. The others are averaged in, and the mean is unsound if they are the majority.", "By our own rule, a cell is partly crystallised if its cations' strongest Bragg peak is over half a perfect crystal's. Glassy ones have 0.15 to 0.4 of it, and some lie between.", "The hybrid's gaps of these glasses can miss those of real films by about 2 eV either way. Silica's is 9.9 eV against a measured 8.9 (Afanas'ev and Stesmans, 2000).", "The quick quench leaves defects in some films, such as molecules of water, or silicon with under four anions."], "this_stack": {"electron_barrier_ev": 1.923, "hole_barrier_ev": 2.547, "r2scan_gap_at_one_k_point_ev": 2.296}, "mean_of_all_stacks": {"electron_barrier_ev": 1.555, "hole_barrier_ev": 2.914, "percent_with_a_gap": 100.0}, "partly_crystallised": false, "strongest_bragg_peak_of_the_cations": 0.249, "closest_pair_across_without_hydrogen": {"atoms": "Se–O", "angstrom": 3.05}, "hydrogens_on_no_anion": 0, "quench_ps": 14.4, "structure_from_learned_potential": {"lattice_angstrom": [[11.424, 0.0, 0.0], [-5.712, 9.894, 0.0], [0.0, 0.0, 25.888]], "sites_fractional": [["W", 0.1662, 0.6536, 0.0603], ["Se", 0.8342, 0.3209, 0.996], ["Se", 0.8346, 0.3216, 0.1247], ["W", 0.3328, 0.9867, 0.0603], ["Se", 0.0001, 0.654, 0.9959], ["Se", 0.0003, 0.6548, 0.1246], ["W", 0.1667, 0.1539, 0.0599], ["Se", 0.8347, 0.8219, 0.9952], ["Se", 0.8332, 0.8204, 0.1241], ["W", 0.333, 0.4865, 0.0594], ["Se", 0.0004, 0.1544, 0.9957], ["Se", 0.0004, 0.1541, 0.1244], ["W", 0.5004, 0.8202, 0.0597], ["Se", 0.1664, 0.4876, 0.9957], ["Se", 0.1681, 0.4878, 0.1244], ["W", 0.5005, 0.3222, 0.0602], ["Se", 0.1674, 0.9873, 0.9956], ["Se", 0.1668, 0.9875, 0.1243], ["W", 0.6685, 0.6542, 0.0591], ["Se", 0.3336, 0.3201, 0.9954], ["Se", 0.333, 0.3209, 0.1241], ["W", 0.8339, 0.9873, 0.06], ["Se", 0.5005, 0.654, 0.9951], ["Se", 0.5011, 0.6524, 0.1225], ["W", 0.6687, 0.1547, 0.0606], ["Se", 0.3328, 0.8196, 0.9963], ["Se", 0.3341, 0.8204, 0.1241], ["W", 0.8339, 0.4878, 0.0602], ["Se", 0.5016, 0.1554, 0.9974], ["Se", 0.5002, 0.1541, 0.1243], ["W", 0.0001, 0.821, 0.06], ["Se", 0.6676, 0.4869, 0.9954], ["Se", 0.6674, 0.4885, 0.1242], ["W", 0.0007, 0.3211, 0.0602], ["Se", 0.6672, 0.9878, 0.9959], ["Se", 0.6665, 0.9863, 0.1242], ["O", 0.5728, 0.6852, 0.4604], ["Hf", 0.9243, 0.2127, 0.3705], ["O", 0.7136, 0.8191, 0.8153], ["O", 0.2435, 0.1629, 0.4237], ["Hf", 0.7312, 0.873, 0.4432], ["O", 0.3276, 0.0394, 0.6302], ["Hf", 0.2858, 0.7122, 0.5933], ["O", 0.0764, 0.3118, 0.6437], ["O", 0.6564, 0.9319, 0.7362], ["O", 0.6536, 0.5619, 0.651], ["Hf", 0.1173, 0.9712, 0.7545], ["O", 0.5342, 0.3067, 0.5804], ["Hf", 0.464, 0.7235, 0.301], ["O", 0.8588, 0.0172, 0.3876], ["O", 0.7288, 0.7584, 0.3813], ["O", 0.1171, 0.691, 0.3769], ["O", 0.952, 0.8421, 0.3259], ["O", 0.4141, 0.9926, 0.8917], ["O", 0.7168, 0.5372, 0.5426], ["Hf", 0.1921, 0.3092, 0.4385], ["O", 0.5378, 0.0577, 0.69], ["O", 0.0752, 0.49, 0.7676], ["O", 0.0643, 0.6295, 0.4789], ["Hf", 0.5547, 0.0146, 0.369], ["O", 0.1152, 0.5866, 0.6397], ["O", 0.5453, 0.6772, 0.5673], ["O", 0.0029, 0.8777, 0.6341], ["O", 0.1645, 0.8983, 0.8168], ["O", 0.4402, 0.7283, 0.2264], ["O", 0.8968, 0.1142, 0.7053], ["Hf", 0.702, 0.344, 0.5388], ["O", 0.1223, 0.1222, 0.5962], ["O", 0.8486, 0.6866, 0.4465], ["Hf", 0.9509, 0.7199, 0.3792], ["Hf", 0.425, 0.1775, 0.4391], ["O", 0.7603, 0.8389, 0.6448], ["O", 0.0529, 0.7847, 0.7213], ["Hf", 0.8517, 0.738, 0.6803], ["O", 0.1229, 0.1985, 0.506], ["O", 0.3827, 0.7893, 0.5142], ["O", 0.3763, 0.469, 0.4309], ["O", 0.9657, 0.2323, 0.4482], ["O", 0.013, 0.3191, 0.5502], ["O", 0.1303, 0.3363, 0.3676], ["Hf", 0.2755, 0.5783, 0.7819], ["Hf", 0.3822, 0.5971, 0.495], ["O", 0.9264, 0.3856, 0.693], ["Hf", 0.9096, 0.6525, 0.5119], ["O", 0.9054, 0.9718, 0.4815], ["O", 0.4467, 0.964, 0.7806], ["Hf", 0.9534, 0.3903, 0.616], ["O", 0.9035, 0.1968, 0.7953], ["O", 0.4952, 0.5828, 0.336], ["O", 0.1425, 0.1279, 0.7008], ["Hf", 0.1719, 0.5436, 0.3762], ["O", 0.1731, 0.4711, 0.4649], ["Hf", 0.641, 0.8673, 0.5968], ["O", 0.1135, 0.8756, 0.4263], ["O", 0.1823, 0.7944, 0.5738], ["O", 0.6851, 0.7753, 0.265], ["Hf", 0.7309, 0.3635, 0.3915], ["O", 0.3959, 0.8735, 0.3254], ["Hf", 0.0542, 0.6073, 0.7106], ["Hf", 0.5875, 0.6436, 0.7843], ["O", 0.4058, 0.9787, 0.4363], ["O", 0.3761, 0.4257, 0.5317], ["O", 0.9163, 0.4802, 0.5505], ["O", 0.3562, 0.3801, 0.6338], ["O", 0.0234, 0.0376, 0.8067], ["O", 0.3229, 0.6885, 0.4205], ["O", 0.2815, 0.6887, 0.8412], ["Hf", 0.1689, 0.9596, 0.586], ["Hf", 0.3297, 0.2991, 0.7066], ["O", 0.7968, 0.4183, 0.4645], ["O", 0.264, 0.0463, 0.5143], ["O", 0.3235, 0.1375, 0.7575], ["O", 0.6672, 0.3176, 0.7672], ["O", 0.8644, 0.5634, 0.6831], ["O", 0.0088, 0.8468, 0.5292], ["O", 0.4629, 0.6814, 0.7454], ["Hf", 0.5689, 0.5622, 0.4001], ["O", 0.9539, 0.4135, 0.3934], ["O", 0.7426, 0.6402, 0.7487], ["O", 0.8435, 0.0563, 0.5955], ["O", 0.2648, 0.5999, 0.3123], ["O", 0.7684, 0.1962, 0.5093], ["Hf", 0.9737, 0.4107, 0.4815], ["Hf", 0.9667, 0.0387, 0.6504], ["O", 0.6846, 0.9298, 0.5193], ["Hf", 0.5233, 0.1474, 0.624], ["Hf", 0.233, 0.7876, 0.4473], ["O", 0.2645, 0.7182, 0.7318], ["O", 0.9162, 0.9089, 0.7262], ["O", 0.4142, 0.5359, 0.8311], ["Hf", 0.4716, 0.8588, 0.7159], ["O", 0.5092, 0.2713, 0.685], ["O", 0.7437, 0.2849, 0.6087], ["O", 0.498, 0.4424, 0.7484], ["Hf", 0.6692, 0.4516, 0.715], ["Hf", 0.2002, 0.3237, 0.5773], ["O", 0.4565, 0.7991, 0.64], ["O", 0.2301, 0.3871, 0.7435], ["O", 0.5471, 0.1848, 0.496], ["Hf", 0.0997, 0.0036, 0.4753], ["Hf", 0.5038, 0.1513, 0.749], ["O", 0.2536, 0.5425, 0.5624], ["Hf", 0.8931, 0.1203, 0.5226], ["Hf", 0.8125, 0.898, 0.322], ["Hf", 0.312, 0.8728, 0.8364], ["O", 0.5632, 0.3827, 0.4216], ["Hf", 0.541, 0.4956, 0.5868], ["Hf", 0.0253, 0.304, 0.7257], ["O", 0.7424, 0.1963, 0.3579], ["O", 0.7932, 0.5345, 0.3564], ["O", 0.5523, 0.0113, 0.5798], ["Hf", 0.553, 0.0052, 0.5021], ["Hf", 0.8252, 0.9882, 0.7723], ["O", 0.6253, 0.9073, 0.3285], ["O", 0.6247, 0.9703, 0.4322], ["O", 0.9212, 0.109, 0.2987], ["O", 0.5276, 0.1808, 0.3755], ["H", 0.5233, 0.773, 0.2072], ["H", 0.2993, 0.8355, 0.3277], ["H", 0.6919, 0.7004, 0.2517], ["H", 0.9644, 0.1492, 0.2665], ["H", 0.4297, 0.0576, 0.9183], ["H", 0.3855, 0.441, 0.8322], ["H", 0.8494, 0.236, 0.8055], ["H", 0.0502, 0.0489, 0.8423]]}, "structure_after_r2scan": {"lattice_angstrom": [[11.424, 0.0, 0.0], [-5.712, 9.894, 0.0], [0.0, 0.0, 25.888]], "sites_fractional": [["W", 0.2389, 0.6789, 0.0623], ["Se", 0.9058, 0.3459, 0.9976], ["Se", 0.9056, 0.3459, 0.1266], ["W", 0.4049, 0.012, 0.0616], ["Se", 0.0723, 0.6791, 0.9976], ["Se", 0.072, 0.6792, 0.1266], ["W", 0.2386, 0.1792, 0.0621], ["Se", 0.9056, 0.8463, 0.9973], ["Se", 0.9053, 0.8458, 0.1266], ["W", 0.4045, 0.5121, 0.062], ["Se", 0.0718, 0.1793, 0.9977], ["Se", 0.0718, 0.1791, 0.1266], ["W", 0.5716, 0.8459, 0.0621], ["Se", 0.2387, 0.5127, 0.9974], ["Se", 0.2389, 0.5126, 0.127], ["W", 0.572, 0.3466, 0.062], ["Se", 0.2378, 0.0127, 0.9976], ["Se", 0.2389, 0.0123, 0.1265], ["W", 0.7396, 0.6793, 0.0617], ["Se", 0.405, 0.3458, 0.9975], ["Se", 0.4052, 0.3458, 0.1266], ["W", 0.9048, 0.0122, 0.0621], ["Se", 0.5718, 0.6791, 0.9975], ["Se", 0.5729, 0.6784, 0.1258], ["W", 0.7392, 0.179, 0.0621], ["Se", 0.405, 0.8443, 0.9976], ["Se", 0.4048, 0.8469, 0.1264], ["W", 0.9053, 0.5124, 0.0621], ["Se", 0.573, 0.1803, 0.9978], ["Se", 0.5717, 0.179, 0.1262], ["W", 0.0718, 0.8459, 0.062], ["Se", 0.739, 0.5125, 0.9973], ["Se", 0.7389, 0.5128, 0.1265], ["W", 0.0726, 0.3465, 0.0622], ["Se", 0.7382, 0.0122, 0.9975], ["Se", 0.7384, 0.0123, 0.1268], ["O", 0.5534, 0.6837, 0.4583], ["Hf", 0.8965, 0.2134, 0.3704], ["O", 0.6983, 0.812, 0.8151], ["O", 0.2188, 0.1604, 0.4231], ["Hf", 0.7079, 0.873, 0.4425], ["O", 0.3117, 0.045, 0.6279], ["Hf", 0.2726, 0.7019, 0.5948], ["O", 0.0635, 0.306, 0.6441], ["O", 0.6453, 0.919, 0.7327], ["O", 0.6392, 0.5538, 0.6523], ["Hf", 0.103, 0.9607, 0.7532], ["O", 0.5187, 0.2961, 0.579], ["Hf", 0.4334, 0.716, 0.3005], ["O", 0.8278, 0.0171, 0.3867], ["O", 0.7177, 0.7609, 0.3797], ["O", 0.0559, 0.6788, 0.3675], ["O", 0.915, 0.8396, 0.3167], ["O", 0.393, 0.9798, 0.8945], ["O", 0.7008, 0.5287, 0.5453], ["Hf", 0.1721, 0.3122, 0.4353], ["O", 0.5159, 0.0436, 0.6893], ["O", 0.0614, 0.4798, 0.7677], ["O", 0.0423, 0.6317, 0.4745], ["Hf", 0.5208, 0.0081, 0.3703], ["O", 0.0978, 0.5827, 0.6387], ["O", 0.5367, 0.6669, 0.5661], ["O", 0.9906, 0.8669, 0.6331], ["O", 0.1545, 0.8889, 0.8149], ["O", 0.4159, 0.7069, 0.2249], ["O", 0.8828, 0.1055, 0.7046], ["Hf", 0.6871, 0.3342, 0.5376], ["O", 0.0991, 0.1097, 0.5932], ["O", 0.8082, 0.6787, 0.4477], ["Hf", 0.8951, 0.7209, 0.375], ["Hf", 0.3962, 0.1693, 0.4462], ["O", 0.7489, 0.8313, 0.6417], ["O", 0.0388, 0.7751, 0.7207], ["Hf", 0.8354, 0.7274, 0.6795], ["O", 0.1033, 0.1965, 0.5039], ["O", 0.3741, 0.7667, 0.5191], ["O", 0.3614, 0.4629, 0.4332], ["O", 0.9527, 0.2336, 0.4459], ["O", 0.0038, 0.3171, 0.5517], ["O", 0.106, 0.3435, 0.3653], ["Hf", 0.2615, 0.568, 0.7816], ["Hf", 0.3712, 0.5801, 0.5004], ["O", 0.9132, 0.3786, 0.6923], ["Hf", 0.883, 0.6441, 0.5093], ["O", 0.8821, 0.9693, 0.4808], ["O", 0.4362, 0.9542, 0.7812], ["Hf", 0.9392, 0.3864, 0.6151], ["O", 0.8932, 0.1851, 0.793], ["O", 0.471, 0.5863, 0.3401], ["O", 0.1265, 0.1183, 0.7002], ["Hf", 0.1307, 0.5424, 0.3648], ["O", 0.1621, 0.4715, 0.4698], ["Hf", 0.6262, 0.8586, 0.5951], ["O", 0.0628, 0.8749, 0.418], ["O", 0.1851, 0.7991, 0.5725], ["O", 0.6544, 0.7743, 0.2642], ["Hf", 0.6951, 0.3555, 0.3957], ["O", 0.3709, 0.8768, 0.3198], ["Hf", 0.0393, 0.5975, 0.7109], ["Hf", 0.5732, 0.634, 0.7857], ["O", 0.364, 0.9606, 0.4359], ["O", 0.3637, 0.4117, 0.5338], ["O", 0.9063, 0.4806, 0.5501], ["O", 0.3414, 0.3664, 0.6351], ["O", 0.0057, 0.0151, 0.8082], ["O", 0.2726, 0.6856, 0.4069], ["O", 0.2653, 0.6786, 0.8405], ["Hf", 0.1523, 0.9511, 0.5841], ["Hf", 0.3154, 0.2881, 0.7077], ["O", 0.7809, 0.4271, 0.4654], ["O", 0.247, 0.047, 0.5105], ["O", 0.3098, 0.126, 0.7562], ["O", 0.6502, 0.3083, 0.7686], ["O", 0.8488, 0.5533, 0.6839], ["O", 0.9956, 0.8415, 0.5254], ["O", 0.4505, 0.6726, 0.7464], ["Hf", 0.5549, 0.5583, 0.4009], ["O", 0.9199, 0.4073, 0.3915], ["O", 0.7283, 0.6336, 0.7487], ["O", 0.8249, 0.0492, 0.5943], ["O", 0.2294, 0.5981, 0.3026], ["O", 0.7793, 0.223, 0.5069], ["Hf", 0.9595, 0.4104, 0.4814], ["Hf", 0.9482, 0.0273, 0.649], ["O", 0.6635, 0.9314, 0.5178], ["Hf", 0.5074, 0.1392, 0.6239], ["Hf", 0.1774, 0.7809, 0.4307], ["O", 0.251, 0.7057, 0.73], ["O", 0.9012, 0.8997, 0.7241], ["O", 0.3986, 0.5255, 0.8315], ["Hf", 0.4594, 0.8489, 0.716], ["O", 0.4991, 0.2638, 0.6854], ["O", 0.73, 0.278, 0.6076], ["O", 0.4834, 0.4332, 0.7491], ["Hf", 0.6555, 0.4427, 0.7167], ["Hf", 0.1857, 0.3153, 0.579], ["O", 0.446, 0.7898, 0.6396], ["O", 0.216, 0.3772, 0.7435], ["O", 0.5323, 0.1655, 0.4957], ["Hf", 0.0759, 0.0063, 0.4744], ["Hf", 0.4905, 0.1409, 0.7491], ["O", 0.2445, 0.5291, 0.5681], ["Hf", 0.8791, 0.1238, 0.5227], ["Hf", 0.7823, 0.9027, 0.3192], ["Hf", 0.3, 0.8638, 0.8367], ["O", 0.5356, 0.3728, 0.4312], ["Hf", 0.5274, 0.4831, 0.5888], ["Hf", 0.0116, 0.2956, 0.7244], ["O", 0.7089, 0.1871, 0.3616], ["O", 0.7299, 0.5236, 0.361], ["O", 0.5318, 0.0028, 0.5792], ["Hf", 0.5038, 0.9685, 0.5027], ["Hf", 0.8123, 0.9771, 0.7713], ["O", 0.5928, 0.8974, 0.3313], ["O", 0.5888, 0.9587, 0.4328], ["O", 0.8912, 0.1139, 0.2975], ["O", 0.4959, 0.174, 0.3804], ["H", 0.5041, 0.7465, 0.2093], ["H", 0.2783, 0.8508, 0.3127], ["H", 0.6653, 0.7024, 0.25], ["H", 0.9439, 0.154, 0.2669], ["H", 0.4064, 0.049, 0.9185], ["H", 0.3686, 0.4303, 0.8336], ["H", 0.8977, 0.2297, 0.825], ["H", 0.0215, 0.0002, 0.8434]]}, "definitions": "The barrier for holes is the channel's valence edge less the insulator's, and that for electrons is the insulator's conduction edge less the channel's. By our own rule, the glass's valence edge passes over one filled level for every 20 anions, which in oxides usually puts it 0.2 to 0.7 eV under the highest, and with nitrogen can put it further. Its conduction edge passes over up to as many empty levels that are spread over fewer than ten atoms.", "run_times": ["r²SCAN and HSE06 on the channel in our DFT code, 2 runs (3 to 12 atoms): 24 to 45 s each on 16 vCPUs (AMD EPYC, Intel Xeon).", "melt, quench and vibrations of the glass with PET-MAD, 6 runs (99 atoms): 858 to 1,550 s each on 4 vCPUs (AMD EPYC, Intel Xeon).", "r²SCAN relaxation of the glass in our DFT code, 6 runs (99 atoms): 121 to 575 s each on 16 vCPUs (AMD EPYC, Intel Xeon).", "levels of the glass in our DFT code, once with HSE06 and twice with dielectric-dependent PBE0, 6 runs (99 atoms): 457 to 883 s each on 16 vCPUs (AMD EPYC, Intel Xeon).", "melt and quench of the film with PET-MAD, 16 runs (129 atoms): 1,407 to 2,046 s each on 4 vCPUs (AMD EPYC, Intel Xeon).", "relaxation of the sheet on the film with PET-MAD and D3, 16 runs (165 atoms): 352 to 694 s each on 4 vCPUs (AMD EPYC, Intel Xeon).", "r²SCAN+rVV10 relaxation of the stack in our DFT code, 16 runs (165 atoms): 98 to 439 s each on 16 vCPUs (AMD EPYC, Intel Xeon)."]}